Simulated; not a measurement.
{"property": "capture of carriers at a defect's level", "host": "diamond", "formula": "C", "space_group": "Fd-3m", "defect": "Al on a site of C next to Al on a site of C", "symbol": "Al_C–Al_C", "level": "(-1/-2)", "series": ["Capture at the levels of Al_C–Al_C in diamond", "Capture at the (-1/-2) level of Al_C in diamond, alone and with a neighbouring defect"], "method": "Every value is calculated by DFT, and not measured, in our plane-wave PAW DFT code. Each is under its method's name: the screened hybrid HSE06; DD-r²SCAN, which is r²SCAN with a share of 1/ε∞ = 0.173 of unscreened exact exchange; the middle-range hybrid HISS; or plain r²SCAN, whose gap is too narrow. The cell has 216 sites, on r²SCAN's lattice, with a shifted 2×2×2 k-mesh and smooth cutoffs centred on 390 eV (HSE06, DD-r²SCAN, HISS and r²SCAN). Each charge's start came from a search of many sites, shapes and spins in r²SCAN and HSE06, on an earlier build. HSE06 relaxed those starts. To find two states that a downhill path joins, one charge's structure is then given the other charge and relaxed. Each method relaxed both states at those spins, and followed each along the line through the minima, with closed shells kept unpolarised. Lower electronic states were searched for at both minima's structures, and not at the other points. The points take a looser SCF tolerance than the default, which moved a test's energy by under 0.2 meV. Where the carrier leaves its orbital on the defect, the difference of the two curves is extended as a straight line. Levels have Kumagai and Oba's correction (Phys. Rev. B 89, 195205), and count from that method's own band edges. Cross-sections follow Alkauskas, Yan and Van de Walle (Phys. Rev. B 90, 075202), on each method's anharmonic curves. All take HSE06's electron–phonon coupling with the bands within 26 meV of the edge, uncorrected for the cell's charge, and a point charge's Sommerfeld factor at HSE06's harmonic mean mass. That analysis is by our own code. There is no spin–orbit coupling, dispersion term, vibrational entropy or narrowing of the gap by vibrations.", "lab_check": {"result": "This kind missed most of the marks that were set before it was compared with measurements. Only its levels passed. The figures are HSE06's, mostly for Si, Ge and GaN, and no gate oxide or silicon nitride was checked.", "levels": "Passed in HSE06 and DD-r²SCAN, and missed in the other two. 55 of 57 were found, and missed by 0.13 eV on average (10% of the gap), and by up to 0.67. DD-r²SCAN's missed by 0.13, HISS's by 0.18 and r²SCAN's by 0.28. Differences within a host missed by 0.14 eV, which is 90% of their mean size, though those over 0.2 eV had the right sign in 93% of pairs. The only three in oxides (Ga₂O₃ and ZnO) were all about 0.4 eV too shallow (34 to 71% of their depth). HSE06's gaps of GaN and AlN are 8% too narrow, and the other hybrids' 5 to 16% too wide. Oxides' gaps may be further off.", "relaxation_energies": "Missed. 20 were too large by 0.17 eV on average (53% of the measured mean), as an offset and not a factor, and the other hybrids' were larger still. In GaN about 0.07 eV of that comes from how the measured ones are defined. Changes within a host were good to 28%, and those over 0.1 eV had the right sign in 96% of pairs. Ten phonon energies were 37% too low, largely as they leave out the ions beyond the cell.", "light": "Missed. All 16 energies were too low, by 0.45 eV on average (17%; DD-r²SCAN's missed by 12% and HISS's by 11%) and by up to 1.3 in ZnO, though changes over 0.2 eV within a host all had the right sign. Ten widths in GaN were within 11% on average, but their order was unreliable.", "cross_sections": "Missed badly. 30 of 44 got a value. The 16 that release under three times their relaxation energy were off by a median factor of 10, and by up to 10⁵. The other 14 were off by a median factor of about 6,000, and by up to 10¹⁰ or more, nearly all too low, as were all 7 at attractive centres.", "barriers": "Missed. The cross-sections' own had a value for only 11, which missed by 0.02 eV on average, or as much as their size. Of the 16 classical barriers on the curves, 8 were under 0.1 eV, and the rest were 0.12 to 2.3 eV. So a high barrier or a small cross-section here doesn't show that the real capture is slow."}, "known_error": "A random sample, of 69 levels of 25 defects, was repeated in HSE06 in a cell about twice as large, at one k-point. In gaps over 2 eV the levels moved by 0.3% of the gap on average, the relaxation energies by 1.5% of their mean and the barriers by 5% of theirs. In narrower gaps those were 1.3%, 7% and 27%, the last mostly in a few cases. Cross-sections typically moved under twofold, but at worst by over 10⁵ (in Ge). By the later, fuller set of those repeats, about one in nine distances between the minima, and one in seven Huang–Rhys factors, moved by 10% or more. Searching 26 crossings in all coordinates changed their barriers by about 20% of their mean, and lowered 5 by over 0.1 eV. In a small cell, VASP's HSE06 repeated 172 sums of the two relaxation energies to 0.3% of their mean in the wider gaps, and to 0.5% in the narrower. In one more it ended in another electronic state, and was 55% higher. A barrier that rests on an extended curve is rough. Searching 61 defects again, with three times the random moves, found a lower state at 7 of their 183 stable charges (4%).", "definitions": "Q is the mass-weighted distance along the straight line from the higher charge's minimum (x = 0) to the lower's (x = 1). A charge's relaxation energy is its energy at the other's structure above its own minimum. Its phonon energy is from the cell's curvature along Q about that minimum, and its Huang–Rhys factor counts the phonons in its relaxation. A barrier on the curves is the least classical energy at which the two states meet, with the carrier at its band's edge. Tunnelling or a crossing off the line can make a real activation energy far lower, and a repulsive centre's field adds to it. Marcus's is (released − λ)²/4λ, for the mean relaxation energy λ, where the two are within twofold. A capture is inverted if it releases more than the final charge's relaxation energy. Light's energies are vertical ones, between the level and that band's edge. They're given where they lie in the gap and both charges keep the carrier on the defect, and don't show that it glows. A width is at half height, for a Gaussian. It takes one vibration along the line for all those in the cell, and so is narrower than they would give wherever soft and stiff ones both take part. A cross-section is for direct capture by many phonons alone, into one final structure, and is the coefficient over √(3kT/m), with the density-of-states mass. It leaves out capture through excited or hydrogen-like states, other vibrations, Auger capture and light, so a real one can be far larger. The carrier is taken to be in its band, though many oxides trap holes by themselves. A host's atom between the sites, with an empty site beside it, has sometimes just swung aside by about 1 Å, with its bonds whole. A small v is a vacancy.", "notes_with_values_in_HSE06_unless_they_name_another_method": ["Some of these results are doubtful; see the notes after them."], "band_gap_eV": {"HSE06": 5.29, "DD-r²SCAN": 5.59, "HISS": 6.02, "r²SCAN": 4.36}, "level_above_valence_band_eV": {"HSE06": 4.51, "DD-r²SCAN": 4.72, "HISS": 4.95, "r²SCAN": 4.03}, "distance_between_the_minima_u½Å": {"HSE06": 0.89, "DD-r²SCAN": 0.88, "HISS": 0.91, "r²SCAN": 0.84}, "longest_move_of_an_atom_Å": {"HSE06": 0.11, "DD-r²SCAN": 0.1, "HISS": 0.11, "r²SCAN": 0.1}, "states": [{"charge": -1, "net_spin_μB": 1, "structure_in_HSE06": "One Al lies between the sites, with 9 C at 1.74 to 2.30 Å and 1 Al at 2.22 Å. One Al lies 0.34 Å from a 4-fold site of C, with 6 C at 1.85 to 2.37 Å and 1 Al at 2.22 Å. A 4-fold site of C is empty, 1.03 Å from the Al and 1.21 Å from the Al. Those two atoms are 2.22 Å apart. Of the host's other atoms, these have drawn apart: C–C from 1.54 to 2.28 Å.", "relaxation_energy_eV": {"HSE06": 0.4, "DD-r²SCAN": 0.41, "HISS": 0.44, "r²SCAN": 0.36}, "phonon_energy_meV": {"HSE06": 65, "DD-r²SCAN": 67, "HISS": 67, "r²SCAN": 66}, "Huang_Rhys_factor": {"HSE06": 6.1, "DD-r²SCAN": 6.1, "HISS": 6.6, "r²SCAN": 5.5}}, {"charge": -2, "net_spin_μB": 0, "structure_in_HSE06": "One Al lies between the sites, with 8 C at 1.70 to 2.15 Å and 1 Al at 2.25 Å. One Al lies 0.33 Å from a 4-fold site of C, with 6 C at 1.84 to 2.40 Å and 1 Al at 2.25 Å. A 4-fold site of C is empty, 1.05 Å from the Al and 1.23 Å from the Al. Those two atoms are 2.25 Å apart. Of the host's other atoms, these have drawn apart: C–C from 1.54 to 2.47 Å.", "relaxation_energy_eV": {"HSE06": 0.45, "DD-r²SCAN": 0.47, "HISS": 0.51, "r²SCAN": 0.4}, "phonon_energy_meV": {"HSE06": 70, "DD-r²SCAN": 71, "HISS": 72, "r²SCAN": 70}, "Huang_Rhys_factor": {"HSE06": 6.5, "DD-r²SCAN": 6.5, "HISS": 7.1, "r²SCAN": 5.8}}], "electron_capture": {"reaction": "Al_C–Al_C(-1) + e⁻ → Al_C–Al_C(-2)", "centre": "repulsive", "energy_released_eV": {"HSE06": 0.78, "DD-r²SCAN": 0.87, "HISS": 1.07, "r²SCAN": 0.33}, "barrier_on_the_curves_eV": {"HSE06": 0.05, "DD-r²SCAN": 0.08, "r²SCAN": 0.0}, "Marcus's_barrier_eV": {"HSE06": 0.07, "DD-r²SCAN": 0.11, "HISS": 0.18, "r²SCAN": 0.0}, "emitted_light_eV": {"HSE06": 0.33, "DD-r²SCAN": 0.4, "HISS": 0.56}, "absorbed_light_that_frees_the_carrier_eV": {"HSE06": 1.18, "DD-r²SCAN": 1.28, "HISS": 1.51, "r²SCAN": 0.69}, "direct_multiphonon_cross_section_at_300_K_cm²": {"HSE06": 3.3e-19, "DD-r²SCAN": 2e-19, "HISS": 7.9e-20, "r²SCAN": 5.8e-19}, "its_range_among_the_hybrids_in_decades": 0.6, "in_HSE06": {"coupling_eV_per_u½Å": 0.032, "coupling_taken_at": "Al_C–Al_C(-2)", "Sommerfeld_factor_at_300_K": 0.00065, "coefficient_at_300_K_cm³_per_s": 5.5e-12, "cross_section_cm²": {"150 K": 3.2e-20, "450 K": 1e-18}, "its_activation_energy_near_300_K_eV": 0.08}}, "hole_capture": {"reaction": "Al_C–Al_C(-2) + h⁺ → Al_C–Al_C(-1)", "centre": "attractive", "energy_released_eV": {"HSE06": 4.51, "DD-r²SCAN": 4.72, "HISS": 4.95, "r²SCAN": 4.03}, "barrier_on_the_curves_eV": {"HSE06": "over 2.5", "DD-r²SCAN": "over 2.5", "HISS": "over 2.5", "r²SCAN": "over 2.5"}, "Marcus's_barrier_eV": {"HSE06": "over 2.5", "DD-r²SCAN": "over 2.5", "HISS": "over 2.5", "r²SCAN": "over 2.5"}, "emitted_light_eV": {"HSE06": 4.12, "DD-r²SCAN": 4.31, "HISS": 4.51, "r²SCAN": 3.66}, "its_width_at_0_K_eV": {"HSE06": 0.36, "DD-r²SCAN": 0.37, "HISS": 0.39, "r²SCAN": 0.35}, "absorbed_light_that_frees_the_carrier_eV": {"HSE06": 4.97, "DD-r²SCAN": 5.18, "HISS": 5.46}, "doubts_on_the_cross_section": "In HSE06 the capture releases over three times its relaxation energy, where one vibration gives far too little, and other routes usually take over. An attractive centre often captures much faster through its hydrogen-like states.", "direct_multiphonon_cross_section_at_300_K_cm²": {"HSE06": "under 1e-24", "DD-r²SCAN": "under 1e-24", "HISS": "under 1e-24", "r²SCAN": "under 1e-24"}, "in_HSE06": {"coupling_eV_per_u½Å": 0.043, "coupling_taken_at": "Al_C–Al_C(-1)", "Sommerfeld_factor_at_300_K": 32.0}}, "agreement_between_methods": {"the_level_lies": {"in the gap's upper half": "HSE06, DD-r²SCAN, HISS and r²SCAN"}, "the_lower_barrier_on_the_curves_is": {"the electron's": "HSE06, DD-r²SCAN, HISS and r²SCAN"}, "the_electron's_capture_is": {"inverted": "HSE06, DD-r²SCAN and HISS", "not inverted": "r²SCAN"}, "the_hole's_capture_is": {"inverted": "HSE06, DD-r²SCAN, HISS and r²SCAN"}, "range_of_λ_among_the_hybrids_as_percent_of_its_mean": 11}, "atoms_in_HSE06": {"orbital_that_takes_the_carrier": "By Löwdin's projections at x = 0.5 and one k-point, which can make like atoms differ, it has 46% on C1 (mostly p) and 22% on C4 (mostly p), and 3% on the half of the atoms that is furthest from the defect.", "bonds_and_near_distances_that_change_most_Å_from_-1_to_-2": ["C1–C4 2.27 → 2.47", "C1–Al2 2.027 → 1.917", "C10–Al1 2.303 → 2.376", "C8–Al1 1.972 → 2.019", "C9–Al1 1.972 → 2.019", "C1–Al1 1.739 → 1.699", "C2–Al1 1.817 → 1.849"], "columns": "atom | place at x = 0, in Å from the defect's middle | move to x = 1, in Å | moments at x = 0 and 1, in μB", "nearest_atoms": ["Al1 | 0.53 -0.67 0.67 | -0.08 -0.04 0.04 | 0.05 0.00", "Al2 | -0.63 0.67 -0.67 | -0.05 -0.01 0.01 | 0.03 0.00", "C1 | -1.21 -0.70 0.70 | -0.04 0.07 -0.07 | 0.37 0.00", "C2 | 1.05 -0.96 -1.05 | 0.00 -0.01 0.03 | 0.00 0.00", "C3 | 1.05 1.05 0.96 | 0.00 -0.03 0.01 | 0.00 0.00", "C4 | 0.24 -1.94 1.94 | 0.07 -0.04 0.04 | 0.20 0.00", "C5 | -1.78 1.88 0.13 | -0.02 0.02 0.00 | 0.01 0.00", "C6 | -1.78 -0.13 -1.88 | -0.02 0.00 -0.02 | 0.01 0.00", "C7 | 0.23 1.84 -1.84 | -0.01 -0.01 0.01 | 0.00 0.00", "C8 | 1.95 -1.84 -0.05 | 0.00 0.00 0.01 | 0.00 0.00", "C9 | 1.95 0.05 1.84 | 0.00 -0.01 0.00 | 0.00 0.00", "C10 | 2.81 -0.89 0.89 | 0.00 0.00 0.00 | 0.00 0.00"]}, "curves_in_HSE06": {"columns": "x | Q in u½Å | the cell's energy in eV above its own minimum, of Al_C–Al_C(-1) | of Al_C–Al_C(-2). Brackets mark a point that the curve leaves out, as one charge's electrons are changing their state there or before it, and a dash one that wasn't obtained.", "points": ["-2.68 | -2.39 | 2.340 | (4.265)", "-1.88 | -1.68 | 1.367 | (3.245)", "-1.22 | -1.09 | 0.596 | 2.111", "-0.59 | -0.53 | 0.141 | 1.132", "0.00 | 0.00 | 0.000 | 0.455", "0.25 | 0.22 | 0.025 | 0.257", "0.50 | 0.44 | 0.100 | 0.115", "0.75 | 0.67 | 0.224 | 0.029", "1.00 | 0.89 | 0.397 | 0.000", "1.55 | 1.38 | 0.948 | 0.141", "2.14 | 1.90 | 1.786 | 0.602", "2.73 | 2.43 | 2.903 | 1.405", "3.35 | 2.98 | 4.362 | 2.610"]}, "host_crystal": {"primitive_cell_Å": ["0.0000 1.7799 -1.7799", "-1.7799 -1.7799 0.0000", "0.0000 1.7799 1.7799"], "supercell_matrix": [[-3, 0, 3], [-3, 0, -3], [-3, -6, -3]], "nearest_image_Å": 10.7, "means_over_directions_in_r²SCAN": {"optical_permittivity": 5.78, "static_permittivity": 5.78}, "masses_of_one_band_and_valley_in_HSE06": {"electron": {"density_of_states": 0.48, "harmonic_mean": 0.37}, "hole": {"density_of_states": 0.61, "harmonic_mean": 0.33}}}, "notes_on_the_results": {"notes_with_values_in_HSE06_unless_they_name_another_method": ["In Al_C–Al_C(-1), Al has left its site.", "In Al_C–Al_C(-2), Al has left its site.", "In the search for starts this pair at -1 and -2 lay above its separated parts at every Fermi level, so there it isn't bound, and would last only while they can't move."]}, "run_times": ["HSE06 relaxation and search for lower electronic states in our DFT code, 3 runs (216 atoms): 24 to 30 s each on one H100.", "HSE06 in our DFT code: both charges' relaxations, the points of both curves, and the searches for lower electronic states (216 atoms): 259 s on one H100.", "HSE06 relaxation of the perfect supercell, and band edges in the primitive cell, in our DFT code (216 atoms): 9 s on one H200.", "HSE06 electron–phonon couplings with the band edges in our DFT code (216 atoms): 112 s on one H100.", "DD-r²SCAN in our DFT code: both charges' relaxations, the points of both curves, and the searches for lower electronic states (216 atoms): 246 s on one H100.", "DD-r²SCAN relaxation of the perfect supercell, and band edges in the primitive cell, in our DFT code (216 atoms): 15 s on one H200.", "HISS in our DFT code: both charges' relaxations, the points of both curves, and the searches for lower electronic states (216 atoms): 254 s on one H100.", "HISS relaxation of the perfect supercell, and band edges in the primitive cell, in our DFT code (216 atoms): 27 s on one H200.", "r²SCAN in our DFT code: both charges' relaxations, the points of both curves, and the searches for lower electronic states (216 atoms): 1,081 s on 32 vCPUs (AMD EPYC 9755).", "r²SCAN relaxation of the perfect supercell, and band edges in the primitive cell, in our DFT code (216 atoms): 27 s on 32 vCPUs (Intel Xeon)."]}